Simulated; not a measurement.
{"formula": "Mn3CrO8", "space_group": "P6_3mc", "property": "relaxed structure and formation energy", "method": {"name": "r²SCAN+U (U = 1.7 eV on Mn and 1 eV on Cr)", "program": "dft", "known_error": "On oxides and halides with a U in our tests, it missed measured formation enthalpies by 0.03 eV per atom and volumes by 1% on average. Its competing phases and elements may have used any of our builds. Put on one zero, their energies agreed within 0.13 meV per atom in nine of ten, but about one magnetic run in fifty ended in another state."}, "notes": ["A learned potential took the relaxation's first steps, and DFT finished it. No distortion of lower symmetry was looked for, except any that an order of spins or orbitals brings, so the crystal may be unstable against one.", "The hull is built from a list of measured and predicted phases of these elements, in the same method. Most of those were relaxed by a learned potential and then loosely by DFT, which in a few left the potential's cell as it was.", "The energies of the metals with a U, and of O₂, F₂ and Cl₂, each have a shift that is fitted to measured formation enthalpies.", "A label such as O1 counts that element's sites, in the structure's order.", "The formation energy is relative to Mn's fitted energy, Cr's fitted energy and O₂'s fitted energy.", "The relaxed crystal is itself among the listed phases, one from the Materials Project.", "In our tests on oxides, the gap in r²SCAN with a U missed measured ones by 0.5 eV on average, and was about as often too wide as too narrow.", "r²SCAN+U can choose the wrong magnetic order, or give one to a crystal that really has none."], "caution": "Some of these results are doubtful; see the notes after them.", "structure": {"cell": {"a": 5.674, "c": 8.724}, "sites": [["Mn", "6c", 0.168, 0.832, 0], ["Cr", "2b", "1/3", "2/3", 0.2797], ["O", "2a", 0, 0, 0.1059], ["O", "2b", "1/3", "2/3", 0.8894], ["O", "6c", 0.168, 0.832, 0.3889], ["O", "6c", 0.479, 0.521, 0.1268]], "relaxed_in": "r²SCAN+U (U = 1.7 eV on Mn and 1 eV on Cr)", "before_relaxation": {"source": "a calculated one from the Materials Project", "space_group": "P6_3mc", "cell": {"a": 5.768, "c": 8.9}, "sites": [["Mn", "6c", 0.1679, 0.8321, 0], ["Cr", "2b", "1/3", "2/3", 0.2796], ["O", "2a", 0, 0, 0.1063], ["O", "2b", "1/3", "2/3", 0.8894], ["O", "6c", 0.1682, 0.8318, 0.3898], ["O", "6c", 0.4793, 0.5207, 0.1275]]}}, "values": {"formation_energy_eV_per_atom": -1.833, "energy_above_hull_meV_per_atom": 63, "band_gap_eV": 0.55, "gap_is_direct": false, "least_direct_gap_eV": 0.67, "density_g_per_cm3": 4.71, "volume_Å3_per_atom": 10.13, "magnetic_order": "ferromagnetic", "kind_of_order_is_decided_in_this_method": true, "net_moment_μB_per_formula_unit": 11.0, "dimensions_of_bonding": 3, "is_polar": true, "nearest_neighbours_Å": {"Cr–O": 1.88, "Mn–O": 1.89}, "neighbours": {"Mn": "6 O (4 at 1.89 and 2 at 1.91 Å) [MnO₆ octahedron, angles 82 to 98°]", "Cr": "6 O (3 at 1.88 and 3 at 1.96 Å) [CrO₆ octahedron, angles 79 to 97°]", "O1": "3 Mn at 1.89 Å", "O2": "3 Mn at 1.89 Å", "O3": "1 Cr at 1.88 Å and 2 Mn at 1.91 Å", "O4": "2 Mn at 1.89 Å and 1 Cr at 1.96 Å"}, "shortest_distances_of_other_pairs_Å": {"Mn–Mn": 2.81, "Mn–Cr": 2.93}, "lowest_mixture_of_other_formulas": [{"formula": "MnO2", "space_group": "P4_2/mnm", "share_of_atoms": 0.75, "formation_energy_eV_per_atom": -1.836, "structure_is_from": "the Materials Project"}, {"formula": "CrO2", "space_group": "P4_2/mnm", "share_of_atoms": 0.25, "formation_energy_eV_per_atom": -2.077, "structure_is_from": "the Materials Project"}], "energy_above_that_mixture_meV_per_atom": 63}, "notes_on_the_results": {"notes": ["Through its 6 O, Mn shares edges with 4 Mn and 1 Cr, and corners with 2 Cr. Through its 6 O, Cr shares edges with 3 Mn, and corners with 6 Mn.", "Another structure of this formula, one from the Materials Project in space group R-3m, lies 37 meV per atom above the crystal.", "Occupations of the d shells' natural orbitals, out of 1 for each spin, with U = 1 eV on Cr and 1.7 eV on Mn: Mn, majority 0.99 × 3, 0.52, 0.50 and minority 0.32, 0.31, 0.13, 0.11, 0.10; Cr, majority 0.96 × 2, 0.45, 0.39 × 2 and minority 0.31 × 2, 0.18, 0.12 × 2.", "The electrons with a U may settle in several states, and this is the lowest that a search found in this cell.", "The band gap is indirect, from H to a point near k = (0.2, 0.03, 0). Both edges of the gap belong to the majority spin. The least direct gap within one spin lies at a point near k = (0.33, 0, 0). Here k is in the reciprocal axes of the conventional cell."]}, "run_times": {"relaxation_and_ground_state": ["The learned potential PET-OMat, first guess at the structure, which DFT may not use (24 atoms): 15 s on 4 vCPUs (AMD EPYC).", "r²SCAN+U single point, 11 runs (24 atoms): from 17 s (48 k-points, spin-polarised, light settings) to 62 s (75 k-points, spin-polarised, light settings) on 4 vCPUs (Intel Xeon), summing to 6.3 min.", "r²SCAN+U single point, 9 runs (spin-polarised): from 12 s (24 atoms, 240 k-points) to 56 s (48 atoms, 54 k-points, light settings) on 16 vCPUs, summing to 3.7 min.", "r²SCAN+U search for the lowest filling of the orbitals, 2 runs (24 atoms, 18 k-points, spin-polarised, light settings): 28 s to 1.7 min each on 4 vCPUs (Intel Xeon).", "r²SCAN+U relaxation, 2 runs (spin-polarised, 6 steps): 38 s (24 atoms, 100 k-points) and 78 s (48 atoms, 54 k-points) on 16 vCPUs (Intel Xeon).", "r²SCAN+U single point with band energies, 2 runs (24 atoms, 240 k-points, spin-polarised): 17 s (bands at 37 k-points) and 22 s (bands at 66 k-points) on 16 vCPUs (AMD EPYC).", "Together these used 2.3 vCPU-hours."]}}